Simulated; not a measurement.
{"formula": "Sc6CrS8", "space_group": "I4/mmm", "property": "relaxed structure and formation energy", "method": {"name": "r²SCAN", "program": "dft", "known_error": "On magnetic metals in our tests, it missed measured formation enthalpies by 0.08 eV per atom and volumes by 2% on average. Its competing phases and elements may have used any of our builds. Put on one zero, their energies agreed within 0.13 meV per atom in nine of ten, but about one magnetic run in fifty ended in another state."}, "notes": ["A learned potential took the relaxation's first steps, and DFT finished it. No distortion of lower symmetry was looked for, except any that an order of spins or orbitals brings, so the crystal may be unstable against one.", "The hull is built from a list of measured and predicted phases of these elements, in the same method. Most of those were relaxed by a learned potential and then loosely by DFT, which in a few left the potential's cell as it was.", "In our tests the cohesive energies of 22 transition metals missed by 0.4 eV per atom on average, and a compound carries its elements' errors in proportion.", "The states at the Fermi level are averaged over about 0.1 eV.", "A label such as Sc1 counts that element's sites, in the structure's order.", "Our list of phases has no other structure of this formula, so none was compared.", "Without a U, r²SCAN can turn an insulating sulfide or selenide with moments into a metal, as r²SCAN did GaV₄S₈ in our tests, though most such metals had no gap in HSE06 either.", "r²SCAN can give a metal moments that are too large, or that the real one lacks, and can choose the wrong order.", "r²SCAN puts the magnetic metals Cr, Fe and Co too low in energy beside many of their compounds, so this crystal's energy above the hull may be too high."], "caution": "Some of these results are doubtful; see the notes after them.", "structure": {"cell": {"a": 7.304, "c": 10.435}, "sites": [["Sc", "4c", 0, 0.5, 0], ["Sc", "8f", 0.25, 0.25, 0.25], ["Cr", "2a", 0, 0, 0], ["S", "4d", 0, 0.5, 0.25], ["S", "4e", 0, 0, 0.2592], ["S", "8h", 0.2401, 0.2401, 0]], "relaxed_in": "r²SCAN", "before_relaxation": {"source": "a calculated one from the Alexandria database", "space_group": "Fm-3m", "cell": {"a": 10.368}, "sites": [["Sc", "24d", 0, 0.25, 0.25], ["Cr", "4a", 0, 0, 0], ["S", "8c", 0.25, 0.25, 0.25], ["S", "24e", 0.2447, 0, 0]]}}, "values": {"formation_energy_eV_per_atom": -2.001, "energy_above_hull_meV_per_atom": 68, "cohesive_energy_eV_per_atom": 5.42, "band_gap_eV": 0.0, "states_at_fermi_level_per_eV_per_atom": 0.33, "unenhanced_sommerfeld_coefficient_mJ_per_K2_per_mol_of_atoms": 0.77, "density_g_per_cm3": 3.45, "volume_Å3_per_atom": 18.56, "magnetic_order": "ferromagnetic", "kind_of_order_is_decided_in_this_method": false, "net_moment_μB_per_formula_unit": 3.87, "dimensions_of_bonding": 3, "is_polar": false, "nearest_neighbours_Å": {"Cr–S": 2.48, "Sc–S": 2.58}, "neighbours": {"Sc1": "6 S (4 at 2.58 and 2 at 2.61 Å) [ScS₆ octahedron, angles 85 to 95°]", "Sc2": "6 S (4 at 2.58 and 2 at 2.61 Å) [ScS₆ octahedron]", "Cr": "6 S (4 at 2.48 and 2 at 2.71 Å) [CrS₆ octahedron]", "S1": "6 Sc (4 at 2.58 and 2 at 2.61 Å)", "S2": "4 Sc at 2.58 Å and 1 Cr at 2.71 Å", "S3": "1 Cr at 2.48 Å and 4 Sc (2 at 2.58 and 2 at 2.61 Å)"}, "shortest_distances_of_other_pairs_Å": {"Sc–Sc": 3.65, "Sc–Cr": 3.65}, "lowest_mixture_of_other_formulas": [{"formula": "Sc3S4", "space_group": "C2/m", "share_of_atoms": 0.933, "formation_energy_eV_per_atom": -2.217, "structure_is_by_analogy": true}, {"formula": "Cr", "share_of_atoms": 0.067}], "energy_above_that_mixture_meV_per_atom": 68}, "notes_on_the_results": {"notes": ["Opposed spins lay about as low or lower in the rougher runs, and that order may not have been relaxed in the structure by which parallel spins then gained, so the kind of order isn't decided.", "The crystal's relaxation began in space group Fm-3m with 15 atoms in the primitive cell, and didn't keep that symmetry.", "Through its 6 S, each Sc shares edges with 8 Sc and 2 Cr, and corners with 6 Sc (Sc–S–Sc 175 to 180°). Through its 6 S, Cr shares edges with 12 Sc.", "The formation energy is relative to hcp Sc (ferromagnetic in r²SCAN, unlike the real metal; the moments lower that metal by about 40 meV per Sc atom), antiferromagnetic bcc Cr and orthorhombic S₈.", "The starting structure's symmetry leaves electrons in a partly filled degenerate level, so strains that split it were tried too, and led to this state."]}, "run_times": {"relaxation_and_ground_state": ["The learned potential PET-OMat, first guess at the structure, which DFT may not use (15 atoms): 7 s on 4 vCPUs (AMD EPYC).", "r²SCAN single point, 11 runs (15 atoms, spin-polarised): from 9 s (4×4×4 k-mesh, light settings) to 14 s (128 k-points, light settings) on 4 vCPUs (AMD EPYC), summing to 2.2 min.", "r²SCAN single point, 9 runs (spin-polarised): from 8 s (15 atoms, 7×7×7 k-mesh) to 33 s (30 atoms, 150 k-points) on 16 vCPUs (AMD EPYC), summing to 2.9 min.", "r²SCAN relaxation, 5 runs (spin-polarised): from 10 s (15 atoms, 5×5×5 k-mesh, 5 steps) to 59 s (30 atoms, 72 k-points, 6 steps) on 16 vCPUs (AMD EPYC), summing to 2.4 min.", "r²SCAN single point with band energies (15 atoms, 7×7×7 k-mesh, bands at 94 k-points, spin-polarised): 21 s on 16 vCPUs (AMD EPYC).", "Together these used 1.7 vCPU-hours."]}}